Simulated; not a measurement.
{"formula": "CaO", "space_group": "P6_3/mmc", "property": "effective masses", "method": {"name": "r²SCAN without spin–orbit coupling or phonons, as the bare bands' conductivity masses, averaged over each edge's carriers at 300 K", "program": "The DFT code and BoltzTraP2 26.3.1", "known_error": "In our tests against HSE06 with spin–orbit coupling, r²SCAN's mean masses were 8% off for the electrons of 12 semiconductors and 13% off for the holes of nine, which were mostly too light."}, "notes": ["A carrier's mass is the harmonic mean over directions.", "The distance to the next band is the least at one k-point, among the states within 0.1 eV of the edge.", "The remaining notes are on the crystal's structure and ground state.", "The gap in r²SCAN is typically 20 to 30% too narrow, by our tests."], "caution": "Some of these results are doubtful; see the notes after them.", "structure": {"cell": {"a": 3.358, "c": 45.159}, "sites": [["Ca", "2a", 0, 0, 0], ["Ca", "2c", "1/3", "2/3", 0.25], ["Ca", "4e", 0, 0, 0.1256], ["Ca", "4f", "1/3", "2/3", 0.0628], ["Ca", "4f", "1/3", "2/3", 0.6872], ["O", "4e", 0, 0, 0.218], ["O", "4f", "1/3", "2/3", 0.1564], ["O", "4f", "1/3", "2/3", 0.5308], ["O", "4f", "1/3", "2/3", 0.5948]], "relaxed_in": "r²SCAN", "starting_structure": "a guess, made by putting other elements into another crystal's structure, and relaxing or resizing it with learned potentials"}, "values": {"electron_mass_mₑ": 0.7, "electron_masses_by_direction_mₑ": {"in the ab plane": 0.75, "along c": 0.61}, "electron_density_of_states_mass_mₑ": 1.6, "effective_density_of_conduction_states_at_300_K_per_cm3": 5.1e+19, "conduction_bottom_at": "M", "distance_to_the_next_conduction_band_eV": 0.0, "hole_mass_mₑ": 1.2, "hole_masses_by_direction_mₑ": {"in the ab plane": 3.0, "along c": 0.53}, "hole_density_of_states_mass_mₑ": 1.6, "effective_density_of_valence_states_at_300_K_per_cm3": 5.1e+19, "valence_top_at": "Γ", "distance_to_the_next_valence_band_eV": 0.0}, "measured": ["Measured on CaO (phase not stated): electron mass 0.68 m_e (700 to 800 K, polaron, Hall mobility).", "Measured on CaO (phase not stated): electron mass 0.5 m_e (700 K, Hall mobility)."], "ground_state": {"method": "r²SCAN", "program": "dft", "energy_above_hull_meV_per_atom": 54, "magnetic_order": "none"}, "notes_on_the_results": {"notes": ["A check of the slopes at some points suggests that the interpolation makes the electrons about 7% too light.", "The remaining notes are on the crystal's structure and ground state.", "The crystal's relaxation began in space group Cmcm with 32 atoms in the primitive cell, and ended within 0.03 Å of the higher symmetry of space group P6_3/mmc.", "The crystal lies 54 meV per atom above another structure of this formula, a measured one (COD 9006712) in space group Fm-3m."]}, "run_times": {"this_property": ["r²SCAN single point with band energies, 6 runs (32 atoms, 49 k-points): from 17 s (bands at 43 k-points) to 72 s (bands at 320 k-points) on 16 vCPUs, summing to 5.3 min.", "BoltzTraP2, band interpolation and Boltzmann transport (32 atoms, 21 bands, 649 irreducible k-points): 45 s on 4 vCPUs (AMD EPYC).", "Together these used 88 vCPU-minutes."]}}